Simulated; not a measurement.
{"material": "amorphous Ga₀.₆Si₀.₄O₁.₂₄N₀.₃₁ on 4H-SiC", "family": "amorphous insulators on GaN and silicon carbide", "design": {"channel": "4H-SiC", "host": "Ga", "guest": "Si", "share": 0.4, "nitrogen": 0.2}, "what": "one periodic stack of amorphous Ga₀.₆Si₀.₄O₁.₂₄N₀.₃₁ and 4H-SiC(0001), with two interfaces", "formula": "Ga27C120H24N15O66Si138", "method": "Quenched from the melt with the learned potential PET-MAD, and partly relaxed in r²SCAN with the channel's inner planes held. The barriers use this stack's line-up, HSE06 edges for the channel, and dielectric-dependent PBE0 edges for the vibrating glass. The channel is two mirrored halves, whose backs are capped with hydrogen and face each other across a gap.", "check_against_measurements": {"summary": "Barriers for holes were compared with 18 photoemission values from three groups, mostly of simple oxides on GaN. A change of insulator within one group's values was 0.63 eV off, against 1.03 eV for predicting no change, but among the metal oxides alone it was hardly better than predicting no change. Barriers for electrons failed the same check (1.6 eV off, no better than no change), and oxynitrides, the interface's own dipole and the other properties are unchecked.", "properties": {"barrier for holes": {"bar": "missed, with an error in a change of 0.63 eV, where 0.5 was allowed and predicting no change gives 1.03", "least_change_taken_as_resolved": "0.65 eV"}}, "failed": {"barrier for electrons": "an error in a change of 1.63 eV, against a bar of 0.50 and 1.60 for predicting no change"}}, "known_limit": "Against 12 measured cases on GaN and SiC, ten of this method's conduction edges were within about 0.8 eV, as often high as low. MgO's was about 3 eV too low, and that of an oxide of Al and Ti 1.5 eV too high. So a change in the barrier for electrons between insulators was no better than predicting none.", "caveats": ["By our own rule, a cell is partly crystallised if its cations' strongest Bragg peak is over half a perfect crystal's. Glassy ones have 0.15 to 0.4 of it, and some lie between.", "The hybrid's gaps of these glasses can miss those of real films by about 2 eV either way. Silica's is 9.9 eV against a measured 8.9 (Afanas'ev and Stesmans, 2000), and MgO's barriers on GaN are 2.3 eV for holes and 0.1 for electrons, against a measured 1.2 and 2.8 (Supardan and colleagues, 2019)."], "quench_ps": 13.8, "partly_crystallised": false, "strongest_bragg_peak_of_the_cations": 0.267, "barriers_ev": {"electrons": -0.172, "holes": 2.172}, "r2scan_gap_at_one_k_point_ev": 1.552, "largest_force_left_ev_angstrom": 0.12, "structure_from_learned_potential": {"lattice_angstrom": [[9.228, 5.328, 0.0], [-9.228, 5.328, 0.0], [0.0, 0.0, 46.335]], "sites_fractional": [["Si", 0.9996, 0.4959, 0.593], ["Si", 0.163, 0.8292, 0.5911], ["Si", 0.9988, 0.0017, 0.5906], ["Si", 0.1648, 0.3305, 0.5894], ["Si", 0.3278, 0.6637, 0.5901], ["Si", 0.3321, 0.1665, 0.5914], ["Si", 0.4996, 0.5032, 0.5919], ["Si", 0.6653, 0.8334, 0.5902], ["Si", 0.4982, 0.9965, 0.5918], ["Si", 0.6633, 0.3338, 0.5928], ["Si", 0.8317, 0.6689, 0.5912], ["Si", 0.8236, 0.1577, 0.5913], ["C", 0.1613, 0.6631, 0.5773], ["C", 0.3322, 0.998, 0.5789], ["C", 0.1658, 0.1653, 0.5769], ["C", 0.3317, 0.4984, 0.5771], ["C", 0.4983, 0.8316, 0.5774], ["C", 0.4995, 0.3349, 0.5782], ["C", 0.6657, 0.6673, 0.578], ["C", 0.831, 0.9978, 0.5769], ["C", 0.6621, 0.1668, 0.5783], ["C", 0.8328, 0.5003, 0.5798], ["C", 0.9979, 0.8331, 0.5775], ["C", 0.9945, 0.3276, 0.5786], ["Si", 0.1652, 0.6657, 0.537], ["Si", 0.3335, 0.9997, 0.5376], ["Si", 0.1667, 0.1664, 0.5367], ["Si", 0.3333, 0.4995, 0.5368], ["Si", 0.4997, 0.8332, 0.5369], ["Si", 0.5, 0.3336, 0.5375], ["Si", 0.6664, 0.6667, 0.537], ["Si", 0.833, 0.9997, 0.5367], ["Si", 0.6655, 0.1669, 0.5374], ["Si", 0.8334, 0.5001, 0.5379], ["Si", 0.9995, 0.833, 0.537], ["Si", 0.9987, 0.3323, 0.5374], ["C", 0.1667, 0.5, 0.5236], ["C", 0.3333, 0.8333, 0.5236], ["C", 0.1667, 1.0, 0.5236], ["C", 0.3333, 0.3333, 0.5236], ["C", 0.5, 0.6667, 0.5236], ["C", 0.5, 0.1667, 0.5236], ["C", 0.6667, 0.5, 0.5236], ["C", 0.8333, 0.8333, 0.5236], ["C", 0.6667, 1.0, 0.5236], ["C", 0.8333, 0.3333, 0.5236], ["C", 0.0, 0.6667, 0.5236], ["C", 0.0, 0.1667, 0.5236], ["Si", 0.1667, 0.5, 0.4828], ["Si", 0.3333, 0.8333, 0.4828], ["Si", 0.1667, 1.0, 0.4828], ["Si", 0.3333, 0.3333, 0.4828], ["Si", 0.5, 0.6667, 0.4828], ["Si", 0.5, 0.1667, 0.4828], ["Si", 0.6667, 0.5, 0.4828], ["Si", 0.8333, 0.8333, 0.4828], ["Si", 0.6667, 1.0, 0.4828], ["Si", 0.8333, 0.3333, 0.4828], ["Si", 0.0, 0.6667, 0.4828], ["Si", 0.0, 0.1667, 0.4828], ["C", 0.1667, 0.6667, 0.4691], ["C", 0.3333, 0.0, 0.4691], ["C", 0.1667, 0.1667, 0.4691], ["C", 0.3333, 0.5, 0.4691], ["C", 0.5, 0.8333, 0.4691], ["C", 0.5, 0.3333, 0.4691], ["C", 0.6667, 0.6667, 0.4691], ["C", 0.8333, 0.0, 0.4691], ["C", 0.6667, 0.1667, 0.4691], ["C", 0.8333, 0.5, 0.4691], ["C", 0.0, 0.8333, 0.4691], ["C", 0.0, 0.3333, 0.4691], ["Si", 0.1667, 0.6667, 0.4284], ["Si", 0.3333, 0.0, 0.4284], ["Si", 0.1667, 0.1667, 0.4284], ["Si", 0.3333, 0.5, 0.4284], ["Si", 0.5, 0.8333, 0.4284], ["Si", 0.5, 0.3333, 0.4284], ["Si", 0.6667, 0.6667, 0.4284], ["Si", 0.8333, 0.0, 0.4284], ["Si", 0.6667, 0.1667, 0.4284], ["Si", 0.8333, 0.5, 0.4284], ["Si", 0.0, 0.8333, 0.4284], ["Si", 0.0, 0.3333, 0.4284], ["C", 1.0, 0.5, 0.415], ["C", 0.1667, 0.8333, 0.415], ["C", 0.0, 0.0, 0.415], ["C", 0.1667, 0.3333, 0.415], ["C", 0.3333, 0.6667, 0.415], ["C", 0.3333, 0.1667, 0.415], ["C", 0.5, 0.5, 0.415], ["C", 0.6667, 0.8333, 0.415], ["C", 0.5, 1.0, 0.415], ["C", 0.6667, 0.3333, 0.415], ["C", 0.8333, 0.6667, 0.415], ["C", 0.8333, 0.1667, 0.415], ["Si", 1.0, 0.5, 0.3741], ["Si", 0.1667, 0.8333, 0.3741], ["Si", 0.0, 0.0, 0.3741], ["Si", 0.1667, 0.3333, 0.3741], ["Si", 0.3333, 0.6667, 0.3741], ["Si", 0.3333, 0.1667, 0.3741], ["Si", 0.5, 0.5, 0.3741], ["Si", 0.6667, 0.8333, 0.3741], ["Si", 0.5, 1.0, 0.3741], ["Si", 0.6667, 0.3333, 0.3741], ["Si", 0.8333, 0.6667, 0.3741], ["Si", 0.8333, 0.1667, 0.3741], ["C", 0.1667, 0.6667, 0.3605], ["C", 0.3333, 0.0, 0.3605], ["C", 0.1667, 0.1667, 0.3605], ["C", 0.3333, 0.5, 0.3605], ["C", 0.5, 0.8333, 0.3605], ["C", 0.5, 0.3333, 0.3605], ["C", 0.6667, 0.6667, 0.3605], ["C", 0.8333, 0.0, 0.3605], ["C", 0.6667, 0.1667, 0.3605], ["C", 0.8333, 0.5, 0.3605], ["C", 0.0, 0.8333, 0.3605], ["C", 0.0, 0.3333, 0.3605], ["H", 0.1667, 0.6667, 0.3374], ["H", 0.3333, 0.0, 0.3374], ["H", 0.1667, 0.1667, 0.3374], ["H", 0.3333, 0.5, 0.3374], ["H", 0.5, 0.8333, 0.3374], ["H", 0.5, 0.3333, 0.3374], ["H", 0.6667, 0.6667, 0.3374], ["H", 0.8333, 0.0, 0.3374], ["H", 0.6667, 0.1667, 0.3374], ["H", 0.8333, 0.5, 0.3374], ["H", 0.0, 0.8333, 0.3374], ["H", 0.0, 0.3333, 0.3374], ["Si", 0.0021, 0.5042, 0.9996], ["Si", 0.1713, 0.8345, 0.9994], ["Si", 0.0041, 0.9984, 0.9999], ["Si", 0.1666, 0.3349, 0.0003], ["Si", 0.3347, 0.6667, 0.0], ["Si", 0.3311, 0.1634, 0.9981], ["Si", 0.5007, 0.4998, 0.9978], ["Si", 0.6759, 0.8442, 0.9954], ["Si", 0.5019, 0.0062, 0.0014], ["Si", 0.6708, 0.3382, 0.0028], ["Si", 0.8345, 0.6683, 0.0], ["Si", 0.8364, 0.17, 0.0033], ["C", 0.1694, 0.6682, 0.0142], ["C", 0.3341, 0.0018, 0.0137], ["C", 0.168, 0.1671, 0.013], ["C", 0.3366, 0.5012, 0.0131], ["C", 0.5052, 0.8373, 0.0111], ["C", 0.4992, 0.333, 0.0124], ["C", 0.6664, 0.6712, 0.0115], ["C", 0.8379, 0.0025, 0.0134], ["C", 0.6686, 0.1699, 0.0158], ["C", 0.8359, 0.5039, 0.0142], ["C", 0.0033, 0.8331, 0.0138], ["C", 0.0018, 0.3377, 0.0142], ["Si", 0.1669, 0.6669, 0.0543], ["Si", 0.333, 0.0002, 0.0543], ["Si", 0.1668, 0.1663, 0.0539], ["Si", 0.3343, 0.5004, 0.054], ["Si", 0.5015, 0.8338, 0.0534], ["Si", 0.4992, 0.3332, 0.0539], ["Si", 0.6661, 0.668, 0.0532], ["Si", 0.8339, 0.9994, 0.0542], ["Si", 0.6667, 0.1672, 0.0555], ["Si", 0.8343, 0.5012, 0.0547], ["Si", 0.0008, 0.8332, 0.0542], ["Si", 0.0007, 0.3346, 0.0547], ["C", 0.1667, 0.5, 0.0678], ["C", 0.3333, 0.8333, 0.0678], ["C", 0.1667, 1.0, 0.0678], ["C", 0.3333, 0.3333, 0.0678], ["C", 0.5, 0.6667, 0.0678], ["C", 0.5, 0.1667, 0.0678], ["C", 0.6667, 0.5, 0.0678], ["C", 0.8333, 0.8333, 0.0678], ["C", 0.6667, 1.0, 0.0678], ["C", 0.8333, 0.3333, 0.0678], ["C", 0.0, 0.6667, 0.0678], ["C", 0.0, 0.1667, 0.0678], ["Si", 0.1667, 0.5, 0.1087], ["Si", 0.3333, 0.8333, 0.1087], ["Si", 0.1667, 1.0, 0.1087], ["Si", 0.3333, 0.3333, 0.1087], ["Si", 0.5, 0.6667, 0.1087], ["Si", 0.5, 0.1667, 0.1087], ["Si", 0.6667, 0.5, 0.1087], ["Si", 0.8333, 0.8333, 0.1087], ["Si", 0.6667, 1.0, 0.1087], ["Si", 0.8333, 0.3333, 0.1087], ["Si", 0.0, 0.6667, 0.1087], ["Si", 0.0, 0.1667, 0.1087], ["C", 0.1667, 0.6667, 0.1223], ["C", 0.3333, 0.0, 0.1223], ["C", 0.1667, 0.1667, 0.1223], ["C", 0.3333, 0.5, 0.1223], ["C", 0.5, 0.8333, 0.1223], ["C", 0.5, 0.3333, 0.1223], ["C", 0.6667, 0.6667, 0.1223], ["C", 0.8333, 0.0, 0.1223], ["C", 0.6667, 0.1667, 0.1223], ["C", 0.8333, 0.5, 0.1223], ["C", 0.0, 0.8333, 0.1223], ["C", 0.0, 0.3333, 0.1223], ["Si", 0.1667, 0.6667, 0.163], ["Si", 0.3333, 0.0, 0.163], ["Si", 0.1667, 0.1667, 0.163], ["Si", 0.3333, 0.5, 0.163], ["Si", 0.5, 0.8333, 0.163], ["Si", 0.5, 0.3333, 0.163], ["Si", 0.6667, 0.6667, 0.163], ["Si", 0.8333, 0.0, 0.163], ["Si", 0.6667, 0.1667, 0.163], ["Si", 0.8333, 0.5, 0.163], ["Si", 0.0, 0.8333, 0.163], ["Si", 0.0, 0.3333, 0.163], ["C", 1.0, 0.5, 0.1765], ["C", 0.1667, 0.8333, 0.1765], ["C", 0.0, 0.0, 0.1765], ["C", 0.1667, 0.3333, 0.1765], ["C", 0.3333, 0.6667, 0.1765], ["C", 0.3333, 0.1667, 0.1765], ["C", 0.5, 0.5, 0.1765], ["C", 0.6667, 0.8333, 0.1765], ["C", 0.5, 1.0, 0.1765], ["C", 0.6667, 0.3333, 0.1765], ["C", 0.8333, 0.6667, 0.1765], ["C", 0.8333, 0.1667, 0.1765], ["Si", 1.0, 0.5, 0.2174], ["Si", 0.1667, 0.8333, 0.2174], ["Si", 0.0, 0.0, 0.2174], ["Si", 0.1667, 0.3333, 0.2174], ["Si", 0.3333, 0.6667, 0.2174], ["Si", 0.3333, 0.1667, 0.2174], ["Si", 0.5, 0.5, 0.2174], ["Si", 0.6667, 0.8333, 0.2174], ["Si", 0.5, 1.0, 0.2174], ["Si", 0.6667, 0.3333, 0.2174], ["Si", 0.8333, 0.6667, 0.2174], ["Si", 0.8333, 0.1667, 0.2174], ["C", 0.1667, 0.6667, 0.231], ["C", 0.3333, 0.0, 0.231], ["C", 0.1667, 0.1667, 0.231], ["C", 0.3333, 0.5, 0.231], ["C", 0.5, 0.8333, 0.231], ["C", 0.5, 0.3333, 0.231], ["C", 0.6667, 0.6667, 0.231], ["C", 0.8333, 0.0, 0.231], ["C", 0.6667, 0.1667, 0.231], ["C", 0.8333, 0.5, 0.231], ["C", 0.0, 0.8333, 0.231], ["C", 0.0, 0.3333, 0.231], ["H", 0.1667, 0.6667, 0.2541], ["H", 0.3333, 0.0, 0.2541], ["H", 0.1667, 0.1667, 0.2541], ["H", 0.3333, 0.5, 0.2541], ["H", 0.5, 0.8333, 0.2541], ["H", 0.5, 0.3333, 0.2541], ["H", 0.6667, 0.6667, 0.2541], ["H", 0.8333, 0.0, 0.2541], ["H", 0.6667, 0.1667, 0.2541], ["H", 0.8333, 0.5, 0.2541], ["H", 0.0, 0.8333, 0.2541], ["H", 0.0, 0.3333, 0.2541], ["N", 0.9728, 0.3054, 0.7748], ["O", 0.9828, 0.2416, 0.6757], ["N", 0.1954, 0.9976, 0.9005], ["O", 0.8837, 0.8365, 0.915], ["O", 0.7855, 0.737, 0.7804], ["Si", 0.597, 0.9569, 0.8095], ["Si", 0.1725, 0.8973, 0.8698], ["Ga", 0.4718, 0.51, 0.7615], ["O", 0.517, 0.2232, 0.6779], ["O", 0.5119, 0.9827, 0.6273], ["O", 0.3864, 0.4679, 0.7961], ["O", 0.5169, 0.3113, 0.9214], ["Ga", 0.9471, 0.9138, 0.775], ["Si", 0.4234, 0.541, 0.8878], ["N", 0.1267, 0.9157, 0.7791], ["O", 0.1591, 0.338, 0.9663], ["O", 0.1532, 0.3431, 0.7347], ["Ga", 0.0092, 0.8524, 0.641], ["O", 0.4936, 0.8119, 0.791], ["O", 0.676, 0.4968, 0.6759], ["O", 0.8144, 0.18, 0.7213], ["O", 0.1679, 0.7171, 0.6808], ["Si", 0.6478, 0.9761, 0.6428], ["O", 0.8138, 0.1722, 0.9679], ["Si", 0.8229, 0.1963, 0.6872], ["O", 0.7295, 0.316, 0.7985], ["O", 0.4156, 0.9095, 0.9123], ["O", 0.3162, 0.1468, 0.963], ["O", 0.9299, 0.5913, 0.7674], ["O", 0.6957, 0.9502, 0.8911], ["Ga", 0.9548, 0.1857, 0.7434], ["Ga", 0.1434, 0.3027, 0.929], ["Ga", 0.2987, 0.6947, 0.6606], ["N", 0.8268, 0.5202, 0.9027], ["Ga", 0.2731, 0.4104, 0.7038], ["O", 0.0007, 0.4794, 0.6281], ["O", 0.1379, 0.8506, 0.7273], ["Ga", 0.0314, 0.0204, 0.8986], ["Si", 0.3771, 0.3875, 0.8271], ["O", 0.6708, 0.9148, 0.8354], ["Si", 0.3582, 0.1649, 0.6912], ["O", 0.2569, 0.0237, 0.8432], ["Ga", 0.1947, 0.0663, 0.8082], ["O", 0.6913, 0.3368, 0.9667], ["Ga", 0.2553, 0.9915, 0.9383], ["O", 0.7093, 0.7662, 0.6849], ["Ga", 0.538, 0.7466, 0.7029], ["O", 0.5039, 0.0273, 0.8206], ["O", 0.3105, 0.6537, 0.624], ["Si", 0.3134, 0.7579, 0.8956], ["Ga", 0.006, 0.1641, 0.8329], ["O", 0.8043, 0.6677, 0.7274], ["Si", 0.7522, 0.8969, 0.8628], ["O", 0.9963, 0.9701, 0.9646], ["Ga", 0.8369, 0.684, 0.8855], ["Si", 0.7941, 0.6125, 0.7622], ["O", 0.6637, 0.339, 0.6284], ["Ga", 0.8739, 0.8471, 0.7089], ["O", 0.9301, 0.9897, 0.7377], ["O", 0.4926, 0.4833, 0.9625], ["N", 0.9851, 0.1478, 0.9152], ["O", 0.7931, 0.3259, 0.6764], ["Ga", 0.6739, 0.332, 0.9007], ["O", 0.6998, 0.0388, 0.6749], ["O", 0.7314, 0.0726, 0.7893], ["O", 0.2356, 0.5013, 0.674], ["Si", 0.4758, 0.4333, 0.9289], ["Ga", 0.8688, 0.5447, 0.9421], ["O", 0.3321, 0.1788, 0.6262], ["Ga", 0.6266, 0.5119, 0.7137], ["O", 0.9013, 0.2531, 0.8308], ["O", 0.5702, 0.5735, 0.9062], ["O", 0.2653, 0.0016, 0.6796], ["N", 0.5026, 0.512, 0.629], ["O", 0.9958, 0.8344, 0.6811], ["Ga", 0.5836, 0.038, 0.8947], ["N", 0.1887, 0.8285, 0.9622], ["O", 0.3516, 0.1756, 0.7254], ["Si", 0.8485, 0.8272, 0.9498], ["O", 0.7264, 0.7368, 0.8639], ["Ga", 0.1316, 0.469, 0.7633], ["O", 0.6659, 0.8397, 0.6271], ["O", 0.3662, 0.1764, 0.7839], ["N", 0.7151, 0.8683, 0.9578], ["O", 0.4167, 0.4925, 0.8543], ["O", 0.0047, 0.7949, 0.8633], ["Si", 0.1753, 0.6671, 0.9516], ["Ga", 0.2911, 0.0357, 0.7536], ["Si", 0.6649, 0.3453, 0.6631], ["O", 0.5286, 0.8181, 0.7365], ["O", 0.4947, 0.3253, 0.827], ["N", 0.3179, 0.4054, 0.9116], ["O", 0.0121, 0.0601, 0.8014], ["Ga", 0.3411, 0.3413, 0.6416], ["O", 0.3994, 0.6784, 0.8854], ["Ga", 0.1157, 0.7444, 0.7636], ["O", 0.3022, 0.2791, 0.68], ["Si", 0.4158, 0.812, 0.7605], ["O", 0.5245, 0.0444, 0.9664], ["N", 0.0117, 0.5246, 0.9625], ["Si", 0.1515, 0.8456, 0.6932], ["Si", 0.8329, 0.2451, 0.7986], ["O", 0.1706, 0.3282, 0.6253], ["O", 0.8297, 0.6902, 0.6278], ["O", 0.7902, 0.1198, 0.6256], ["Ga", 0.5639, 0.3057, 0.7876], ["O", 0.3141, 0.6588, 0.9648], ["N", 0.4639, 0.5409, 0.72], ["Ga", 0.0708, 0.3883, 0.6504], ["O", 0.1485, 0.8227, 0.6261], ["O", 0.2568, 0.8053, 0.8676], ["Ga", 0.8018, 0.049, 0.9312], ["O", 0.5789, 0.1822, 0.8725], ["Si", 0.673, 0.1837, 0.9548], ["Ga", 0.4619, 0.1415, 0.8418], ["O", 0.9973, 0.0004, 0.6258], ["N", 0.8293, 0.6706, 0.9631], ["O", 0.9322, 0.0169, 0.8609], ["N", 0.2384, 0.6644, 0.76], ["N", 0.7088, 0.1822, 0.9202], ["O", 0.2135, 0.2479, 0.8308], ["N", 0.6214, 0.4584, 0.7586], ["Ga", 0.66, 0.6563, 0.6491], ["O", 0.1802, 0.6554, 0.9167], ["O", 0.405, 0.9555, 0.7569], ["O", 0.4879, 0.7988, 0.6697]]}, "structure_after_r2scan": {"lattice_angstrom": [[9.228, 5.328, 0.0], [-9.228, 5.328, 0.0], [0.0, 0.0, 46.335]], "sites_fractional": [["Si", 0.0007, 0.4941, 0.5933], ["Si", 0.1621, 0.8285, 0.5914], ["Si", 0.9981, 0.0001, 0.5907], ["Si", 0.1647, 0.3285, 0.5893], ["Si", 0.3303, 0.6657, 0.5924], ["Si", 0.3314, 0.1635, 0.5911], ["Si", 0.4979, 0.4997, 0.5928], ["Si", 0.6645, 0.8332, 0.5902], ["Si", 0.4996, 0.9973, 0.5909], ["Si", 0.6641, 0.3315, 0.5925], ["Si", 0.83, 0.6663, 0.5917], ["Si", 0.8299, 0.1629, 0.5893], ["C", 0.1632, 0.6626, 0.5784], ["C", 0.3319, 0.9963, 0.5787], ["C", 0.1654, 0.1635, 0.5768], ["C", 0.3318, 0.4988, 0.5783], ["C", 0.4975, 0.8305, 0.5773], ["C", 0.4996, 0.3332, 0.5784], ["C", 0.6641, 0.6653, 0.5787], ["C", 0.8315, 0.9978, 0.5767], ["C", 0.6643, 0.1672, 0.5775], ["C", 0.8332, 0.4991, 0.5801], ["C", 0.9963, 0.8311, 0.5777], ["C", 0.9978, 0.3295, 0.5776], ["Si", 0.1658, 0.6656, 0.5376], ["Si", 0.3333, 0.9992, 0.5374], ["Si", 0.1664, 0.1659, 0.5367], ["Si", 0.3334, 0.5, 0.5374], ["Si", 0.4992, 0.8326, 0.537], ["Si", 0.5, 0.3334, 0.5375], ["Si", 0.6659, 0.6662, 0.5372], ["Si", 0.8332, 0.9995, 0.5365], ["Si", 0.6658, 0.167, 0.5369], ["Si", 0.8338, 0.5001, 0.5379], ["Si", 0.9991, 0.8326, 0.5371], ["Si", 0.9997, 0.3329, 0.5369], ["C", 0.1667, 0.5, 0.5236], ["C", 0.3333, 0.8333, 0.5236], ["C", 0.1667, 1.0, 0.5236], ["C", 0.3333, 0.3333, 0.5236], ["C", 0.5, 0.6667, 0.5236], ["C", 0.5, 0.1667, 0.5236], ["C", 0.6667, 0.5, 0.5236], ["C", 0.8333, 0.8333, 0.5236], ["C", 0.6667, 1.0, 0.5236], ["C", 0.8333, 0.3333, 0.5236], ["C", 0.0, 0.6667, 0.5236], ["C", 0.0, 0.1667, 0.5236], ["Si", 0.1667, 0.5, 0.4828], ["Si", 0.3333, 0.8333, 0.4828], ["Si", 0.1667, 1.0, 0.4828], ["Si", 0.3333, 0.3333, 0.4828], ["Si", 0.5, 0.6667, 0.4828], ["Si", 0.5, 0.1667, 0.4828], ["Si", 0.6667, 0.5, 0.4828], ["Si", 0.8333, 0.8333, 0.4828], ["Si", 0.6667, 1.0, 0.4828], ["Si", 0.8333, 0.3333, 0.4828], ["Si", 0.0, 0.6667, 0.4828], ["Si", 0.0, 0.1667, 0.4828], ["C", 0.1667, 0.6667, 0.4691], ["C", 0.3333, 0.0, 0.4691], ["C", 0.1667, 0.1667, 0.4691], ["C", 0.3333, 0.5, 0.4691], ["C", 0.5, 0.8333, 0.4691], ["C", 0.5, 0.3333, 0.4691], ["C", 0.6667, 0.6667, 0.4691], ["C", 0.8333, 0.0, 0.4691], ["C", 0.6667, 0.1667, 0.4691], ["C", 0.8333, 0.5, 0.4691], ["C", 0.0, 0.8333, 0.4691], ["C", 0.0, 0.3333, 0.4691], ["Si", 0.1667, 0.6667, 0.4284], ["Si", 0.3333, 0.0, 0.4284], ["Si", 0.1667, 0.1667, 0.4284], ["Si", 0.3333, 0.5, 0.4284], ["Si", 0.5, 0.8333, 0.4284], ["Si", 0.5, 0.3333, 0.4284], ["Si", 0.6667, 0.6667, 0.4284], ["Si", 0.8333, 0.0, 0.4284], ["Si", 0.6667, 0.1667, 0.4284], ["Si", 0.8333, 0.5, 0.4284], ["Si", 0.0, 0.8333, 0.4284], ["Si", 0.0, 0.3333, 0.4284], ["C", 1.0, 0.5, 0.415], ["C", 0.1667, 0.8333, 0.415], ["C", 0.0, 0.0, 0.415], ["C", 0.1667, 0.3333, 0.415], ["C", 0.3333, 0.6667, 0.415], ["C", 0.3333, 0.1667, 0.415], ["C", 0.5, 0.5, 0.415], ["C", 0.6667, 0.8333, 0.415], ["C", 0.5, 1.0, 0.415], ["C", 0.6667, 0.3333, 0.415], ["C", 0.8333, 0.6667, 0.415], ["C", 0.8333, 0.1667, 0.415], ["Si", 1.0, 0.5, 0.3741], ["Si", 0.1667, 0.8333, 0.3741], ["Si", 0.0, 0.0, 0.3741], ["Si", 0.1667, 0.3333, 0.3741], ["Si", 0.3333, 0.6667, 0.3741], ["Si", 0.3333, 0.1667, 0.3741], ["Si", 0.5, 0.5, 0.3741], ["Si", 0.6667, 0.8333, 0.3741], ["Si", 0.5, 1.0, 0.3741], ["Si", 0.6667, 0.3333, 0.3741], ["Si", 0.8333, 0.6667, 0.3741], ["Si", 0.8333, 0.1667, 0.3741], ["C", 0.1667, 0.6667, 0.3605], ["C", 0.3333, 0.0, 0.3605], ["C", 0.1667, 0.1667, 0.3605], ["C", 0.3333, 0.5, 0.3605], ["C", 0.5, 0.8333, 0.3605], ["C", 0.5, 0.3333, 0.3605], ["C", 0.6667, 0.6667, 0.3605], ["C", 0.8333, 0.0, 0.3605], ["C", 0.6667, 0.1667, 0.3605], ["C", 0.8333, 0.5, 0.3605], ["C", 0.0, 0.8333, 0.3605], ["C", 0.0, 0.3333, 0.3605], ["H", 0.1667, 0.6667, 0.3374], ["H", 0.3333, 0.0, 0.3374], ["H", 0.1667, 0.1667, 0.3374], ["H", 0.3333, 0.5, 0.3374], ["H", 0.5, 0.8333, 0.3374], ["H", 0.5, 0.3333, 0.3374], ["H", 0.6667, 0.6667, 0.3374], ["H", 0.8333, 0.0, 0.3374], ["H", 0.6667, 0.1667, 0.3374], ["H", 0.8333, 0.5, 0.3374], ["H", 0.0, 0.8333, 0.3374], ["H", 0.0, 0.3333, 0.3374], ["Si", 0.0019, 0.5037, 0.9997], ["Si", 0.1708, 0.8342, 0.9996], ["Si", 0.0036, 0.9983, 0.0002], ["Si", 0.1662, 0.3342, 0.0003], ["Si", 0.3339, 0.6662, 0.0001], ["Si", 0.3306, 0.1637, 0.9984], ["Si", 0.5, 0.4996, 0.9979], ["Si", 0.6752, 0.8432, 0.9959], ["Si", 0.5014, 0.0056, 0.0014], ["Si", 0.6705, 0.3383, 0.0029], ["Si", 0.834, 0.668, 0.0003], ["Si", 0.836, 0.1696, 0.0034], ["C", 0.1691, 0.6678, 0.0143], ["C", 0.3341, 0.0017, 0.0138], ["C", 0.1676, 0.1671, 0.0131], ["C", 0.3361, 0.5009, 0.0131], ["C", 0.5042, 0.8368, 0.0112], ["C", 0.4992, 0.3332, 0.0123], ["C", 0.6658, 0.6701, 0.0117], ["C", 0.8376, 0.0026, 0.0135], ["C", 0.6683, 0.1698, 0.0157], ["C", 0.8358, 0.5036, 0.0142], ["C", 0.003, 0.8331, 0.014], ["C", 0.0015, 0.3371, 0.0141], ["Si", 0.1667, 0.6668, 0.0544], ["Si", 0.3329, 0.0001, 0.0543], ["Si", 0.1666, 0.1662, 0.054], ["Si", 0.3342, 0.5003, 0.0539], ["Si", 0.5012, 0.8336, 0.0534], ["Si", 0.4991, 0.3331, 0.0539], ["Si", 0.6658, 0.6677, 0.0533], ["Si", 0.834, 0.9997, 0.0542], ["Si", 0.6666, 0.1671, 0.0555], ["Si", 0.8343, 0.5012, 0.0547], ["Si", 0.0008, 0.8331, 0.0543], ["Si", 0.0005, 0.3345, 0.0546], ["C", 0.1667, 0.5, 0.0678], ["C", 0.3333, 0.8333, 0.0678], ["C", 0.1667, 1.0, 0.0678], ["C", 0.3333, 0.3333, 0.0678], ["C", 0.5, 0.6667, 0.0678], ["C", 0.5, 0.1667, 0.0678], ["C", 0.6667, 0.5, 0.0678], ["C", 0.8333, 0.8333, 0.0678], ["C", 0.6667, 1.0, 0.0678], ["C", 0.8333, 0.3333, 0.0678], ["C", 0.0, 0.6667, 0.0678], ["C", 0.0, 0.1667, 0.0678], ["Si", 0.1667, 0.5, 0.1087], ["Si", 0.3333, 0.8333, 0.1087], ["Si", 0.1667, 1.0, 0.1087], ["Si", 0.3333, 0.3333, 0.1087], ["Si", 0.5, 0.6667, 0.1087], ["Si", 0.5, 0.1667, 0.1087], ["Si", 0.6667, 0.5, 0.1087], ["Si", 0.8333, 0.8333, 0.1087], ["Si", 0.6667, 1.0, 0.1087], ["Si", 0.8333, 0.3333, 0.1087], ["Si", 0.0, 0.6667, 0.1087], ["Si", 0.0, 0.1667, 0.1087], ["C", 0.1667, 0.6667, 0.1223], ["C", 0.3333, 0.0, 0.1223], ["C", 0.1667, 0.1667, 0.1223], ["C", 0.3333, 0.5, 0.1223], ["C", 0.5, 0.8333, 0.1223], ["C", 0.5, 0.3333, 0.1223], ["C", 0.6667, 0.6667, 0.1223], ["C", 0.8333, 0.0, 0.1223], ["C", 0.6667, 0.1667, 0.1223], ["C", 0.8333, 0.5, 0.1223], ["C", 0.0, 0.8333, 0.1223], ["C", 0.0, 0.3333, 0.1223], ["Si", 0.1667, 0.6667, 0.163], ["Si", 0.3333, 0.0, 0.163], ["Si", 0.1667, 0.1667, 0.163], ["Si", 0.3333, 0.5, 0.163], ["Si", 0.5, 0.8333, 0.163], ["Si", 0.5, 0.3333, 0.163], ["Si", 0.6667, 0.6667, 0.163], ["Si", 0.8333, 0.0, 0.163], ["Si", 0.6667, 0.1667, 0.163], ["Si", 0.8333, 0.5, 0.163], ["Si", 0.0, 0.8333, 0.163], ["Si", 0.0, 0.3333, 0.163], ["C", 1.0, 0.5, 0.1765], ["C", 0.1667, 0.8333, 0.1765], ["C", 0.0, 0.0, 0.1765], ["C", 0.1667, 0.3333, 0.1765], ["C", 0.3333, 0.6667, 0.1765], ["C", 0.3333, 0.1667, 0.1765], ["C", 0.5, 0.5, 0.1765], ["C", 0.6667, 0.8333, 0.1765], ["C", 0.5, 1.0, 0.1765], ["C", 0.6667, 0.3333, 0.1765], ["C", 0.8333, 0.6667, 0.1765], ["C", 0.8333, 0.1667, 0.1765], ["Si", 1.0, 0.5, 0.2174], ["Si", 0.1667, 0.8333, 0.2174], ["Si", 0.0, 0.0, 0.2174], ["Si", 0.1667, 0.3333, 0.2174], ["Si", 0.3333, 0.6667, 0.2174], ["Si", 0.3333, 0.1667, 0.2174], ["Si", 0.5, 0.5, 0.2174], ["Si", 0.6667, 0.8333, 0.2174], ["Si", 0.5, 1.0, 0.2174], ["Si", 0.6667, 0.3333, 0.2174], ["Si", 0.8333, 0.6667, 0.2174], ["Si", 0.8333, 0.1667, 0.2174], ["C", 0.1667, 0.6667, 0.231], ["C", 0.3333, 0.0, 0.231], ["C", 0.1667, 0.1667, 0.231], ["C", 0.3333, 0.5, 0.231], ["C", 0.5, 0.8333, 0.231], ["C", 0.5, 0.3333, 0.231], ["C", 0.6667, 0.6667, 0.231], ["C", 0.8333, 0.0, 0.231], ["C", 0.6667, 0.1667, 0.231], ["C", 0.8333, 0.5, 0.231], ["C", 0.0, 0.8333, 0.231], ["C", 0.0, 0.3333, 0.231], ["H", 0.1667, 0.6667, 0.2541], ["H", 0.3333, 0.0, 0.2541], ["H", 0.1667, 0.1667, 0.2541], ["H", 0.3333, 0.5, 0.2541], ["H", 0.5, 0.8333, 0.2541], ["H", 0.5, 0.3333, 0.2541], ["H", 0.6667, 0.6667, 0.2541], ["H", 0.8333, 0.0, 0.2541], ["H", 0.6667, 0.1667, 0.2541], ["H", 0.8333, 0.5, 0.2541], ["H", 0.0, 0.8333, 0.2541], ["H", 0.0, 0.3333, 0.2541], ["N", 0.9539, 0.2684, 0.7742], ["O", 0.9698, 0.2196, 0.677], ["N", 0.1894, 0.9944, 0.9011], ["O", 0.8802, 0.8364, 0.9152], ["O", 0.794, 0.7192, 0.7812], ["Si", 0.5744, 0.9478, 0.8134], ["Si", 0.1635, 0.892, 0.8708], ["Ga", 0.4772, 0.5234, 0.7614], ["O", 0.5038, 0.1948, 0.675], ["O", 0.5265, 0.9979, 0.6261], ["O", 0.3755, 0.4584, 0.7947], ["O", 0.515, 0.3141, 0.9211], ["Ga", 0.955, 0.8931, 0.7742], ["Si", 0.4244, 0.5423, 0.8871], ["N", 0.1302, 0.8838, 0.7775], ["O", 0.1575, 0.3349, 0.9663], ["O", 0.1352, 0.3089, 0.7342], ["Ga", 0.0043, 0.8483, 0.6414], ["O", 0.4642, 0.7922, 0.7991], ["O", 0.6666, 0.4702, 0.6774], ["O", 0.7909, 0.1337, 0.7213], ["O", 0.1252, 0.6735, 0.6766], ["Si", 0.6695, 0.9972, 0.6383], ["O", 0.8117, 0.1704, 0.9678], ["Si", 0.8073, 0.1684, 0.6878], ["O", 0.7216, 0.299, 0.7978], ["O", 0.4153, 0.9082, 0.9113], ["O", 0.3143, 0.1473, 0.9634], ["O", 0.9172, 0.5581, 0.7647], ["O", 0.6971, 0.9482, 0.8948], ["Ga", 0.9399, 0.153, 0.7427], ["Ga", 0.1443, 0.3047, 0.9289], ["Ga", 0.2832, 0.6652, 0.6641], ["N", 0.8238, 0.5219, 0.903], ["Ga", 0.2554, 0.3707, 0.7034], ["O", 0.0023, 0.4699, 0.6282], ["O", 0.133, 0.8105, 0.7261], ["Ga", 0.0274, 0.0207, 0.8987], ["Si", 0.3677, 0.3852, 0.8265], ["O", 0.6472, 0.9223, 0.8416], ["Si", 0.3466, 0.129, 0.6895], ["O", 0.2469, 0.022, 0.8443], ["Ga", 0.1985, 0.0311, 0.8061], ["O", 0.6924, 0.3376, 0.9668], ["Ga", 0.2476, 0.9908, 0.9392], ["O", 0.6844, 0.74, 0.6858], ["Ga", 0.5087, 0.6927, 0.7084], ["O", 0.4867, 0.0298, 0.8204], ["O", 0.3318, 0.6727, 0.6269], ["Si", 0.3118, 0.7569, 0.895], ["Ga", 0.0069, 0.1512, 0.8312], ["O", 0.7864, 0.6414, 0.7273], ["Si", 0.7459, 0.8986, 0.8649], ["O", 0.996, 0.9682, 0.9647], ["Ga", 0.8267, 0.6824, 0.8859], ["Si", 0.7874, 0.5904, 0.762], ["O", 0.6665, 0.3328, 0.6283], ["Ga", 0.8525, 0.8183, 0.7087], ["O", 0.9218, 0.9612, 0.7376], ["O", 0.4928, 0.4855, 0.9625], ["N", 0.985, 0.1487, 0.9159], ["O", 0.7788, 0.3003, 0.6781], ["Ga", 0.6738, 0.3327, 0.9014], ["O", 0.6882, 0.0182, 0.6723], ["O", 0.7073, 0.0458, 0.7913], ["O", 0.223, 0.4675, 0.6735], ["Si", 0.4754, 0.4371, 0.9288], ["Ga", 0.8678, 0.5442, 0.9424], ["O", 0.3285, 0.1694, 0.6259], ["Ga", 0.609, 0.4688, 0.7161], ["O", 0.8934, 0.2321, 0.8297], ["O", 0.5707, 0.5775, 0.9061], ["O", 0.2522, 0.9649, 0.6786], ["N", 0.496, 0.4994, 0.6305], ["O", 0.9822, 0.8184, 0.6815], ["Ga", 0.5855, 0.0385, 0.8953], ["N", 0.1882, 0.8273, 0.9623], ["O", 0.3535, 0.1371, 0.7238], ["Si", 0.8469, 0.826, 0.9501], ["O", 0.7195, 0.7385, 0.8637], ["Ga", 0.1206, 0.4288, 0.7649], ["O", 0.6672, 0.8503, 0.6264], ["O", 0.3641, 0.1429, 0.782], ["N", 0.7158, 0.8686, 0.9584], ["O", 0.4233, 0.4929, 0.8537], ["O", 0.9966, 0.7909, 0.8637], ["Si", 0.1752, 0.6667, 0.9515], ["Ga", 0.3005, 0.9978, 0.7521], ["Si", 0.6555, 0.3216, 0.6628], ["O", 0.5119, 0.7168, 0.7501], ["O", 0.4788, 0.314, 0.8253], ["N", 0.3186, 0.4098, 0.9114], ["O", 0.025, 0.0394, 0.8014], ["Ga", 0.3315, 0.326, 0.6422], ["O", 0.3962, 0.677, 0.8838], ["Ga", 0.1036, 0.7063, 0.7621], ["O", 0.2843, 0.2407, 0.6796], ["Si", 0.4005, 0.765, 0.7665], ["O", 0.524, 0.044, 0.9664], ["N", 0.0117, 0.5248, 0.9625], ["Si", 0.1319, 0.8089, 0.6918], ["Si", 0.8174, 0.2197, 0.7985], ["O", 0.1643, 0.317, 0.6252], ["O", 0.8248, 0.6835, 0.6287], ["O", 0.8122, 0.1415, 0.6246], ["Ga", 0.5535, 0.2885, 0.7879], ["O", 0.3128, 0.6576, 0.9649], ["N", 0.4451, 0.4925, 0.7188], ["Ga", 0.053, 0.3616, 0.6503], ["O", 0.1437, 0.8213, 0.6262], ["O", 0.2498, 0.8024, 0.8675], ["Ga", 0.8034, 0.0482, 0.9325], ["O", 0.5771, 0.1824, 0.8729], ["Si", 0.6718, 0.1839, 0.9549], ["Ga", 0.4516, 0.1422, 0.8442], ["O", 0.9936, 0.9965, 0.626], ["N", 0.8292, 0.6706, 0.9633], ["O", 0.9246, 0.0141, 0.8611], ["N", 0.2243, 0.6249, 0.7641], ["N", 0.7075, 0.1849, 0.9204], ["O", 0.2053, 0.2567, 0.8321], ["N", 0.611, 0.4441, 0.7601], ["Ga", 0.6564, 0.6215, 0.6522], ["O", 0.1809, 0.6553, 0.9166], ["O", 0.4097, 0.9082, 0.7533], ["O", 0.4247, 0.771, 0.6893]]}, "definitions": "The barrier for holes is the channel's valence edge less the insulator's, and that for electrons is the insulator's conduction edge less the channel's. By our own rule, the glass's valence edge passes over one filled level for every 20 anions, which in oxides usually puts it 0.2 to 0.7 eV under the highest, and with nitrogen can put it further. Its conduction edge passes over up to as many empty levels that are spread over fewer than ten atoms.", "run_times": ["r²SCAN and HSE06 on the channel's crystal (8 atoms): 8 s on 16 vCPUs (Intel Xeon).", "melt, quench and vibrations of the glass with PET-MAD, 6 runs (122 atoms): 2,170 to 2,430 s each on 4 vCPUs (AMD EPYC).", "r²SCAN relaxation of the glass in the DFT code, 6 runs (122 atoms): 213 to 1,553 s each on 16 vCPUs (AMD EPYC, Intel Xeon).", "levels of the glass in the DFT code, once with HSE06 and twice with dielectric-dependent PBE0, 6 runs (122 atoms): 435 to 657 s each on 16 vCPUs (AMD EPYC, Intel Xeon).", "melt and quench of the insulator on the channel with PET-MAD, 10 runs (294 atoms): 755 to 1,764 s each on 16 vCPUs (AMD EPYC, Intel Xeon).", "r²SCAN relaxation of the stack in the DFT code, 10 runs (390 atoms): 219 to 410 s each on 16 vCPUs (AMD EPYC, Intel Xeon)."]}